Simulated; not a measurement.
{"formula": "UCo2Si2", "space_group": "I4/mmm", "property": "optical response and colour of a metal", "method": {"name": "r²SCAN", "program": "dft", "known_error": "In our tests on 21 metals, its reflectance near 633 nm missed the measured one by 4 percentage points in the median, but by 19 to 28 in copper, TiN and AuAl₂, and in an earlier test by 38 in VN."}, "notes": ["The spectrum is that of independent particles, without local fields or spin–orbit coupling. The free electrons' damping isn't calculated, but taken as 0.1 eV. The transitions between bands are smeared by 0.1 eV, and their lifetimes, which would smooth peaks and dips, are left out.", "A reflectance is a flat surface's at normal incidence, and the colour is that of its mirror reflection in daylight. They and ε are means over polarisations. The film is free-standing and has that mean ε, and the sunlight is AM1.5G. The sphere is far smaller than the wavelength, and a value for a range is a mean over photon energy.", "These are the figures of the magnetic order that is given, and can change much with that order. The plasma energy and colour can be far off if the moments are false. Correlation, which makes the electrons of a narrow f band heavier, is left out, so the real plasma energies are probably lower. r²SCAN misplaces the f levels of uranium, so the transitions from or to them are unreliable.", "The lowest plasmon is taken as the first energy at which ε₁ rises through zero with an ε₂ under 2, or under 5 if that zero is sharp. The strongest peak of energy loss can lie far higher. Over 8 eV ε₁ often grazes zero, so the plasmon can be many eV wide, and another zero could have counted. Its energy hasn't been tested against measurement.", "The remaining notes are on the crystal's structure and ground state.", "A partly filled 5f shell has several states in r²SCAN, and a calculation can end in one that is up to 0.1 eV per atom above the lowest, with another gap and another ranking of the magnetic orders. In our tests, r²SCAN's volumes for metals with moments on uranium ran from 4% too small to 7% too large.", "DFT can miss strong correlation in the 5f bands of uranium, so the real states at the Fermi level may be quite different.", "r²SCAN can give a metal moments that are too large, or that the real one lacks, and can choose the wrong order."], "caution": "The crystal's structure or ground state is in some doubt; see the notes after the results.", "values": {"unscreened_plasma_energy_of_free_electrons_eV": 3.89, "least_unscreened_plasma_energy_over_polarisations_eV": 3.68, "polarisation_of_plasmon_and_onset": "along c", "lowest_plasmon_eV": 17.23, "interband_onset_eV": null, "reflectance_percent": {"450 nm": 47, "550 nm": 51, "633 nm": 49, "650 nm": 50}, "permittivity_at_633_nm": {"ε1": 3.6, "ε2": 18}, "interband_ε2": {"0.5 eV": 32, "0.75 eV": 23, "1 eV": 20, "1.25 eV": 26, "1.5 eV": 21, "2 eV": 17, "3 eV": 9.4, "5 eV": 10}, "colour_CIELAB": {"L*": 76, "a*": -2, "b*": 3, "C*": 4}, "sunlight_absorbed_by_an_opaque_piece_percent": 48, "daylight_through_a_10_nm_film_percent": 25, "width_of_hyperbolic_range_eV": 0.0, "absorption_of_a_small_sphere_in_water_um2_per_um3": {"400 to 700 nm": 17, "700 to 1350 nm": 5.6}, "mean_interband_ε2_from_800_to_2500_nm": 24}, "structure": {"cell": {"a": 4.002, "c": 9.23}, "sites": [["U", "2a", 0, 0, 0], ["Co", "4d", 0, 0.5, 0.25], ["Si", "4e", 0, 0, 0.3697]], "relaxed_in": "r²SCAN", "starting_structure": "a calculated one from the Materials Project"}, "ground_state": {"method": "r²SCAN", "program": "dft", "energy_above_hull_meV_per_atom": 0, "magnetic_order": "ferrimagnetic"}, "notes_on_the_results": {"notes": ["The free electrons' plasma energy is 3.89 eV (3.7 across c and 4.3 along c). The plasmon is given for light polarised along c, where the crystal conducts best. That polarisation's ε₁ first rises through zero at 0.89 eV, but with an ε₂ of 18 that is too damped to count as a plasmon. The lowest zero that is sharp, or has little loss, is the plasmon at 17.23 eV.", "Up to 8 eV, the mean ε₂ of the transitions between bands has local peaks of 26 at 1.3 eV and 11 at 6.3 eV. For light polarised along c, the ε₂ of the transitions between bands is already over 1 at 0.3 eV, the lowest energy that is looked at, so no onset is given. A clear window, in which it stays under 1 just above the plasmon, is looked for only where the plasmon lies under 5 eV.", "Between 0.5 and 5 eV, a small sphere of it in water absorbs with its most prominent peak at 3.12 eV, where its cross-section for each volume is 32 μm² per μm³ and ε is −0.42 + 7.7i for the polarisation that absorbs most. The sphere's plasmon needs ε₁ near −3.5 and a small ε₂.", "From 6.39 eV to 7.22 eV, ε₁ is negative for one polarisation and positive for another, and that is the widest of several such stretches. But to count as hyperbolic it has to be larger in size than ε₂ in both, and no such range is 0.05 eV wide. Within that stretch it comes nearest at 6.84 eV, where ε is −1.6 + 10i across c and 1.6 + 9.8i along c.", "The remaining notes are on the crystal's structure and ground state.", "One compound that might be among its lowest competing phases, U₆Co₃₀Si₁₉ (from the Materials Project, space group P6_3/m, with 110 atoms in its primitive cell), went uncalculated, so the energy above the hull may be too low.", "Learned potentials relaxed some other structures of this formula and put them higher, and DFT didn't calculate them, so one may still be lower.", "The ground state's moments on uranium are the spins alone, without the orbital moments that spin–orbit coupling brings. The real moments on uranium, and their order, may be quite different, and in many such metals they vanish."]}, "run_times": {"this_property": ["r²SCAN single point with independent-particle optics (5 atoms, 1,152 k-points, 46 empty bands, spin-polarised): 33 min on 4 vCPUs (AMD EPYC)."]}}